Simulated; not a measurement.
{"formula": "Hf2Co2In", "space_group": "Immm", "property": "plasma frequency and Fermi velocity", "method": {"name": "r²SCAN", "program": "The DFT code and BoltzTraP2 26.3.1", "known_error": "In our tests on 28 metals, its plasma frequencies missed the measured ones by 13% in the median and were mostly too high, most of all in the magnets Fe and FeSn, at 1.7 and 2.6 times the measured."}, "notes": ["BoltzTraP2 interpolated the bands from 463 irreducible k-points. The sums over the Fermi surface are at 300 K, without spin–orbit coupling. The plasma frequency is Drude's, unscreened. All electrons are taken to have one mean free path λ, which isn't calculated. Correlations that make electrons heavier are left out.", "These are the figures of the magnetic order that is given, and can change much with that order.", "The remaining notes are on the crystal's structure and ground state.", "r²SCAN puts the magnetic metals Cr, Fe and Co too low in energy beside many of their compounds, so one that has been made can seem unstable, most of all where that element is among its competing phases.", "r²SCAN can give a metal moments that are too large, or that the real one lacks, and can choose the wrong order."], "caution": "The crystal's structure or ground state is in some doubt; see the notes after the results.", "structure": {"cell": {"a": 4.226, "b": 5.327, "c": 7.504}, "sites": [["Hf", "4i", 0, 0, 0.2923], ["Co", "4g", 0, 0.295, 0], ["In", "2b", 0, 0.5, 0.5]], "relaxed_in": "r²SCAN", "starting_structure": "a guess, made by putting other elements into a known structure and scaling its cell"}, "values": {"plasma_frequency_eV": 3.41, "rms_fermi_velocity_1e5_m_per_s": 3.74, "resistivity_times_mean_free_path_1e-16_ohm_m2": 17.7, "lowest_plasma_frequency_eV": 2.72, "highest_plasma_frequency_eV": 3.83, "resistivity_times_mean_free_path_along_best_axis_1e-16_ohm_m2": 14.5, "resistivity_times_mean_free_path_along_worst_axis_1e-16_ohm_m2": 23.3, "spin_polarisation_of_current_percent": 38}, "ground_state": {"method": "r²SCAN", "program": "dft", "energy_above_hull_meV_per_atom": 133, "magnetic_order": "ferromagnetic", "kind_of_order_is_decided_in_this_method": false}, "notes_on_the_results": {"notes": ["The plasma frequency is 3.83 eV along c, 3.58 along a and 2.72 along b, with a root mean square of 3.41.", "The resistivity times λ is 14.5 × 10⁻¹⁶ Ω m² along c, 17.2 along a and 23.3 along b, with a harmonic mean of 17.7.", "The mean plasma frequency is 2.84 eV for the majority spin and 1.90 eV for the minority spin, which add in squares. In these sums the two spins have 0.38 and 0.16 states per eV and atom, with root-mean-square velocities of 3.68 and 3.87 × 10⁵ m/s. With one relaxation time, the current's spin polarisation is 38%, in favour of the majority spin.", "The remaining notes are on the crystal's structure and ground state.", "Another structure of this formula, one built by analogy with a form of Hf₂Ni₂In, in space group P4/mbm, lies 96 meV per atom below the crystal.", "The magnetic order is undecided, since the lowest states are too close to rank with confidence."]}, "run_times": {"this_property": ["r²SCAN single point with band energies, 3 runs (5 atoms, 1,440 k-points, spin-polarised): from 10 s (bands at 152 k-points) to 16 s (bands at 320 k-points) on 16 vCPUs (AMD EPYC), summing to 39 s.", "BoltzTraP2, band interpolation and Boltzmann transport, 2 runs (5 atoms, 9 bands): 8 s (152 irreducible k-points) and 9 s (463 irreducible k-points) on 4 vCPUs (AMD EPYC).", "Together these used 12 vCPU-minutes."]}}